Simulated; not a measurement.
{"subject": "Diffusion of Pt along the coincidence interface of Ir(111) with O-terminated α-quartz SiO2(0001)", "series": ["Solutes and the host's own atoms diffusing along the coincidence interface of Ir(111) with O-terminated α-quartz SiO2(0001), in which the moving element changes", "Diffusion of Pt along interfaces of Ir (fcc), in which the liner or cap changes"], "method": "Plane-wave PAW r²SCAN, at a cutoff of 570 eV, with no spin–orbit coupling, zero-point energy, tunnelling or entropy. The periodic cell has 146 sites and one defect, 9.8 Å from its images. Its size is fixed, as are the atoms at its second interface, 12.7 Å away through the Ir and 11.2 Å on the other side. The perfect crystal's cell has 108 sites, and meshes that are about as dense. A learned potential proposed the defect's forms and the hops between them, some of several atoms at once, from 4.5 Å into the Ir, where heights are negative, to 1.0 Å beyond the interface. The guest wasn't tried on the sites of the SiO2 or inside that, where it may lie lower. An optimiser of ours then relaxed on r²SCAN's forces the forms that might be lowest, and the forms and saddles of the lowest routes, aiming at 0.03 eV/Å, on 6 k-points and with a Gaussian smearing of 0.25 eV. Those runs had no spin. It passed by those of the host's hops that the potential, corrected by the case's DFT results, put about 0.3 eV or more under their route's top. For some lesser hop it found only a path that stays under the route's top, and no saddle. Hops in which atoms pass from site to site in a ring round the cell were left out. Each relaxed hop was traced from end to end, in steps that move no atom by more than about 1 Å, so a short one may have no points but its ends and its top. No frequencies were calculated. Each energy is a single point on 31 k-points, with a search for lower electronic states, extrapolated from a smearing of 0.15 eV. There the program solves a few k-points and interpolates to the rest, and the search's trials take a coarser mesh. The other methods are such single points on r²SCAN's deciding structures, on 31 k-points, scaled to their own volume of Ir: PBEsol (510 eV, lengths × 0.9959) and RPBE (510 eV, lengths × 1.011). Lengths, charges and moments are r²SCAN's. A route is a chain of hops that carries Pt on without end, at least partly along the named direction, and its migration barrier is its highest point over that defect's lowest form. A guest and its vacancy or extra atom travel together, within about half the cell's width, so routes on which they part are left out. Each activation energy counts from the lowest state in its own cell, so where the interface binds the mover it can have a higher one than the crystal and still carry more. An activation energy adds the cost of forming that defect from the lowest state of Pt in the same cell, with the host's atoms taken from or given to the perfect crystal.", "known_errors": "In random cases without a gap, a second search, twice as hard and on another potential, changed the easiest direction's value by 0.03 eV on average (2% of the mean value), and by over 0.1 eV in 4 of 32, and the other direction's by 0.02 eV on average (1% of the mean value), and by over 0.1 eV in 3 of 32. In tests, mostly of metals' grain boundaries, a new search in a cell of about twice the area changed the easiest direction's value by 0.15 eV on average (8% of the mean value), and by over 0.1 eV in 7 of 12, and the other direction's by 0.13 eV on average (6% of the mean value), and by over 0.1 eV in 3 of 11. One ordered boundary or interface at 0 K isn't a real one, which is more disordered and has many routes.", "lab_check": "This sort missed its lab check, of activation energies along wires' interfaces. Differences between liners or caps were off by 0.39 eV, or 128% of their measured size. Real liners and caps are often amorphous, and ours are crystals.", "clean_interface": {"method": "r²SCAN", "surface_cells_of_wire_and_partner": [13, 4], "angle_between_their_shortest_lattice_vectors_deg": 13.9, "wire_strain_percent": 0, "partner_principal_strains_percent": [-0.4, -0.4], "wire_thickness_A": 12.7, "partner_thickness_A": 11.1, "wire_atoms_in_a_full_layer": 13, "wire_atoms_added_at_the_interface": 0, "wires_outer_layers": [{"atoms": 13, "spacing_from_the_partners_first_layer_A": 1.86}], "pairs_across_the_interface": {"Ir-O": {"shortest_A": 1.94, "within_2.48_A": {"pairs_per_nm2": 14.4, "mean_A": 2.1}}, "Ir-Si": {"shortest_A": 3.01, "within_3.02_A": {"pairs_per_nm2": 1.2, "mean_A": 3.01}}}, "work_of_parting_one_layer_within_the_wire_J_m2": 5.17, "partner": "Every layer of it has distorted, by 0.25 to 0.74 Å.", "found_by": "learned potentials' searches over translations and the number of the wire's atoms, with the lowest forms relaxed in r²SCAN. The orientation and termination were chosen, and the interface was kept sharp."}, "doubts": ["Some of these results are doubtful; see the notes after them."], "in_the_perfect_crystal": [{"defect": "Pt on a site", "searched": {"PET-MAD": {"starts": 5, "forms": 1}, "r²SCAN": {"forms": 1}}, "forms": [{"form": "A", "Pt": {"neighbours_A": {"Ir": [2.74, 2.74, 2.74, 2.74, 2.74, 2.74, 2.74, 2.74, 2.74, 2.74, 2.74, 2.74]}, "next_atom_beyond_those_A": 3.84, "Voronoi_volume_A3": 14.5, "from_the_nearest_Ir_site_A": 0.0, "Bader_charge_e": -0.17}, "over_the_lowest_form_eV": {"r²SCAN": 0.0}}], "lowest_form_over_the_lowest_state_of_Pt_here_eV": {"r²SCAN": 0.0, "PBEsol": 0.0, "RPBE": 0.0}}, {"defect": "Pt in place of Ir, with one Ir vacancy", "searched": {"PET-MAD": {"starts": 20, "forms": 4, "paths": 9}, "r²SCAN": {"forms": 3, "paths": 2, "further_tops_looked_at": 2}}, "forms": [{"form": "A", "Pt": {"neighbours_A": {"Ir": [2.69, 2.69, 2.69, 2.69, 2.72, 2.72, 2.77, 2.77, 2.77, 2.77, 2.83]}, "next_atom_beyond_those_A": 3.75, "Voronoi_volume_A3": 15.7, "from_the_nearest_Ir_site_A": 0.08, "Bader_charge_e": -0.16}, "emptiest_Ir_site_before_it_was_emptied": {"neighbours_A": {"Ir": [2.72, 2.72, 2.72, 2.72, 2.72, 2.72, 2.72, 2.72, 2.72, 2.72, 2.72, 2.72]}, "next_atom_beyond_those_A": 3.84, "Voronoi_volume_A3": 14.2}, "nearest_atom_to_that_site_now_A": 2.63, "Pt_to_that_A": 2.63, "over_the_lowest_form_eV": {"r²SCAN": 0.0}}, {"form": "B", "Pt": {"neighbours_A": {"Ir": [2.74, 2.74, 2.74, 2.74, 2.74, 2.74, 2.74, 2.74, 2.75, 2.75, 2.75, 2.75]}, "next_atom_beyond_those_A": 3.84, "Voronoi_volume_A3": 14.6, "from_the_nearest_Ir_site_A": 0.01, "Bader_charge_e": -0.18}, "emptiest_Ir_site_before_it_was_emptied": {"neighbours_A": {"Ir": [2.72, 2.72, 2.72, 2.72, 2.72, 2.72, 2.72, 2.72, 2.72, 2.72, 2.72, 2.72]}, "next_atom_beyond_those_A": 3.84, "Voronoi_volume_A3": 14.2}, "nearest_atom_to_that_site_now_A": 2.66, "Pt_to_that_A": 4.7, "over_the_lowest_form_eV": {"r²SCAN": 0.12}}], "lowest_form_over_the_lowest_state_of_Pt_here_eV": {"r²SCAN": 1.5, "PBEsol": 1.74, "RPBE": 1.42}, "main_hops": [{"hop": 1, "between_forms": ["A", "A"], "atoms_that_move_A": [["Pt", 2.55]], "Pt_at_the_top": {"neighbours_A": {"Ir": [2.51, 2.51, 2.51, 2.51, 2.94, 2.94, 2.94, 2.94]}, "next_atom_beyond_those_A": 3.59, "Voronoi_volume_A3": 18.0, "Bader_charge_e": -0.09}, "top_over_its_two_ends_eV": {"r²SCAN": [2.07, 2.07]}, "top_over_the_lowest_form_eV": {"r²SCAN": 2.07}}, {"hop": 2, "between_forms": ["A", "B"], "atoms_that_move_A": [["Ir", 2.62]], "Ir_at_the_top": {"neighbours_A": {"Ir": [2.49, 2.49, 2.49, 2.49, 2.9, 2.9, 2.91, 2.92]}, "next_atom_beyond_those_A": 3.54, "Voronoi_volume_A3": 17.7, "Bader_charge_e": 0.09}, "top_over_its_two_ends_eV": {"r²SCAN": [2.66, 2.54]}, "top_over_the_lowest_form_eV": {"r²SCAN": 2.66}}], "lowest_route_in_any_direction": {"hops_in_a_repeat": 7, "repeat_A": 2.72, "highest_hop": 2, "migration_barrier_eV": {"r²SCAN": 2.66, "PBEsol": 2.79, "RPBE": 2.49}}}, {"defect": "Pt as an interstitial, or on a site beside an interstitial Ir atom", "not_calculated": "The learned potential put this defect's forms, and any routes that it found, over 1 eV above another's."}], "at_the_interface": [{"defect": "Pt on a site", "searched": {"PET-MAD": {"starts": 42, "forms": 26}, "r²SCAN": {"forms": 4}}, "forms": [{"form": "A", "Pt": {"height_A": -0.89, "neighbours_A": {"Ir": [2.71, 2.71, 2.71, 2.71, 2.72, 2.73, 2.76, 2.78, 2.79], "O": [3.02, 3.31, 3.32, 3.37, 3.39], "Si": [3.45]}, "next_atom_beyond_those_A": 3.81, "Voronoi_volume_A3": 16.7, "from_the_nearest_Ir_site_A": 0.09, "Bader_charge_e": -0.12}, "over_the_lowest_form_eV": {"r²SCAN": 0.0}}, {"form": "B", "Pt": {"height_A": -0.89, "neighbours_A": {"Ir": [2.69, 2.7, 2.71, 2.73, 2.73, 2.74, 2.74, 2.77, 2.79], "O": [3.05, 3.26, 3.35, 3.37]}, "next_atom_beyond_those_A": 3.39, "Voronoi_volume_A3": 16.7, "from_the_nearest_Ir_site_A": 0.08, "Bader_charge_e": -0.12}, "over_the_lowest_form_eV": {"r²SCAN": 0.01}}], "lowest_form_over_the_lowest_state_of_Pt_here_eV": {"r²SCAN": 0.0, "PBEsol": 0.0, "RPBE": 0.0}}, {"defect": "Pt in place of Ir, with one Ir vacancy", "searched": {"PET-MAD": {"starts": 292, "forms": 267, "paths": 301}, "r²SCAN": {"forms": 23, "paths": 13, "further_tops_looked_at": 10}}, "forms": [{"form": "A", "Pt": {"height_A": -0.94, "neighbours_A": {"Ir": [2.68, 2.69, 2.72, 2.72, 2.74, 2.74, 2.75, 2.78], "O": [2.98]}, "next_atom_beyond_those_A": 3.3, "Voronoi_volume_A3": 18.0, "from_the_nearest_Ir_site_A": 0.08, "Bader_charge_e": -0.11}, "emptiest_Ir_site_before_it_was_emptied": {"height_A": -1.0, "neighbours_A": {"O": [2.06]}, "next_atom_beyond_those_A": 2.62, "Voronoi_volume_A3": 13.9}, "nearest_atom_to_that_site_now_A": 2.05, "Pt_to_that_A": 2.72, "over_the_lowest_form_eV": {"r²SCAN": 0.0}}, {"form": "B", "Pt": {"height_A": -0.95, "neighbours_A": {"Ir": [2.67, 2.69, 2.7, 2.7, 2.72, 2.73, 2.74, 2.76], "O": [2.97, 3.12, 3.12, 3.2]}, "next_atom_beyond_those_A": 3.43, "Voronoi_volume_A3": 17.3, "from_the_nearest_Ir_site_A": 0.16, "Bader_charge_e": -0.05}, "emptiest_Ir_site_before_it_was_emptied": {"height_A": -0.98, "neighbours_A": {"O": [2.3, 2.79], "Ir": [2.63, 2.64, 2.66, 2.68, 2.72, 2.72, 2.72, 2.74, 2.76]}, "next_atom_beyond_those_A": 3.38, "Voronoi_volume_A3": 14.3}, "nearest_atom_to_that_site_now_A": 2.48, "Pt_to_that_A": 2.64, "host_atoms_well_off_their_sites": 4, "over_the_lowest_form_eV": {"r²SCAN": 0.08}}, {"form": "C", "Pt": {"height_A": -0.88, "neighbours_A": {"O": [2.24, 2.52], "Ir": [2.69, 2.71, 2.72, 2.72, 2.74, 2.74, 2.75, 2.84]}, "next_atom_beyond_those_A": 3.65, "Voronoi_volume_A3": 15.1, "from_the_nearest_Ir_site_A": 0.22, "Bader_charge_e": 0.13}, "emptiest_Ir_site_before_it_was_emptied": {"height_A": -1.0, "neighbours_A": {"O": [2.06]}, "next_atom_beyond_those_A": 2.62, "Voronoi_volume_A3": 13.9}, "nearest_atom_to_that_site_now_A": 2.09, "Pt_to_that_A": 2.76, "over_the_lowest_form_eV": {"r²SCAN": 0.64}}, {"form": "D", "Pt": {"height_A": -0.9, "neighbours_A": {"O": [2.25, 2.73], "Ir": [2.63, 2.68, 2.72, 2.73, 2.73, 2.74, 2.78, 2.82]}, "next_atom_beyond_those_A": 3.49, "Voronoi_volume_A3": 15.9, "from_the_nearest_Ir_site_A": 0.24, "Bader_charge_e": 0.1}, "emptiest_Ir_site_before_it_was_emptied": {"height_A": -0.99, "neighbours_A": {"Ir": [2.62, 2.64, 2.66, 2.68, 2.69, 2.7, 2.71, 2.75, 2.78]}, "next_atom_beyond_those_A": 3.07, "Voronoi_volume_A3": 16.3}, "nearest_atom_to_that_site_now_A": 2.56, "Pt_to_that_A": 2.71, "over_the_lowest_form_eV": {"r²SCAN": 0.77}}, {"form": "E", "Pt": {"height_A": -3.06, "neighbours_A": {"Ir": [2.65, 2.68, 2.69, 2.71, 2.73, 2.74, 2.75, 2.78, 2.8, 2.82, 2.84]}, "next_atom_beyond_those_A": 3.67, "Voronoi_volume_A3": 15.8, "from_the_nearest_Ir_site_A": 0.06, "Bader_charge_e": -0.14}, "emptiest_Ir_site_before_it_was_emptied": {"height_A": -0.97, "neighbours_A": {"O": [2.09]}, "next_atom_beyond_those_A": 2.63, "Voronoi_volume_A3": 14.1}, "nearest_atom_to_that_site_now_A": 2.38, "Pt_to_that_A": 2.65, "over_the_lowest_form_eV": {"r²SCAN": 1.0}}, {"form": "F", "Pt": {"height_A": -0.99, "neighbours_A": {"O": [2.25, 2.94], "Ir": [2.6, 2.67, 2.67, 2.7, 2.7, 2.73, 2.76, 2.81], "Si": [3.04]}, "next_atom_beyond_those_A": 3.38, "Voronoi_volume_A3": 15.7, "from_the_nearest_Ir_site_A": 0.08, "Bader_charge_e": 0.02}, "emptiest_Ir_site_before_it_was_emptied": {"height_A": -3.11, "neighbours_A": {"Ir": [2.65, 2.66, 2.69, 2.71, 2.71, 2.71, 2.73, 2.74, 2.75, 2.75, 2.75, 2.87]}, "next_atom_beyond_those_A": 3.76, "Voronoi_volume_A3": 14.3}, "nearest_atom_to_that_site_now_A": 2.49, "Pt_to_that_A": 2.69, "over_the_lowest_form_eV": {"r²SCAN": 1.44}}], "lowest_form_over_the_lowest_state_of_Pt_here_eV": {"r²SCAN": 0.15, "PBEsol": 0.24, "RPBE": 0.01}, "main_hops": [{"hop": 1, "between_forms": ["F", "E"], "atoms_that_move_A": [["Pt", 2.63]], "Pt_at_the_top": {"height_A": -1.74, "neighbours_A": {"Ir": [2.49, 2.53, 2.59, 2.61, 2.68, 2.85, 2.91], "O": [3.0]}, "next_atom_beyond_those_A": 3.31, "Voronoi_volume_A3": 18.4, "Bader_charge_e": -0.1}, "top_over_its_two_ends_eV": {"r²SCAN": [0.98, 1.42]}, "top_over_the_lowest_form_eV": {"r²SCAN": 2.42}}, {"hop": 2, "between_forms": ["one that isn't listed", "one that isn't listed"], "atoms_that_move_A": [["Ir", 2.56]], "Ir_at_the_top": {"height_A": -0.98, "neighbours_A": {"O": [1.94]}, "next_atom_beyond_those_A": 2.47, "Voronoi_volume_A3": 16.6, "Bader_charge_e": 0.42}, "top_over_the_lowest_form_eV": {"r²SCAN": 2.77}}, {"hop": 3, "between_forms": ["one that isn't listed", "one that isn't listed"], "atoms_that_move_A": [["Ir", 2.68]], "Ir_at_the_top": {"height_A": -1.77, "neighbours_A": {"Ir": [2.45, 2.55, 2.59, 2.64, 2.82, 2.87], "Pt": [2.56], "O": [3.1]}, "next_atom_beyond_those_A": 3.33, "Voronoi_volume_A3": 18.1, "Bader_charge_e": 0.08}, "top_over_the_lowest_form_eV": {"r²SCAN": 2.83}}, {"hop": 4, "between_forms": ["D", "C"], "atoms_that_move_A": [["Ir", 2.77]], "Ir_at_the_top": {"height_A": -1.05, "neighbours_A": {"Ir": [2.42, 2.44, 2.76, 2.78], "Pt": [2.57]}, "next_atom_beyond_those_A": 3.05, "Voronoi_volume_A3": 19.5, "Bader_charge_e": 0.13}, "top_over_its_two_ends_eV": {"r²SCAN": [2.08, 2.21]}, "top_over_the_lowest_form_eV": {"r²SCAN": 2.85}}], "lowest_route_along_[-101]": {"highest_hop": 4, "migration_barrier_eV": {"r²SCAN": 2.85, "PBEsol": 3.0, "RPBE": 2.7}}, "lowest_route_along_[1-21]": {"highest_hop": 4, "migration_barrier_eV": {"r²SCAN": 2.85, "PBEsol": 3.0, "RPBE": 2.7}}}, {"defect": "Pt as an interstitial, or on a site beside an interstitial Ir atom", "searched": {"PET-MAD": {"starts": 312, "forms": 140, "paths": 424}, "r²SCAN": {"forms": 44, "paths": 48, "further_tops_looked_at": 46}}, "forms": [{"form": "A", "Pt": {"height_A": 1.14, "neighbours_A": {"O": [2.01, 2.02, 2.22]}, "next_atom_beyond_those_A": 2.5, "Voronoi_volume_A3": 12.7, "from_the_nearest_Ir_site_A": 2.34, "Bader_charge_e": 0.64}, "host_atoms_well_off_their_sites": 1, "over_the_lowest_form_eV": {"r²SCAN": 0.0}}, {"form": "B", "Pt": {"height_A": 1.16, "neighbours_A": {"O": [2.02, 2.02]}, "next_atom_beyond_those_A": 2.27, "Voronoi_volume_A3": 13.1, "from_the_nearest_Ir_site_A": 2.34, "Bader_charge_e": 0.62}, "host_atoms_well_off_their_sites": 1, "over_the_lowest_form_eV": {"r²SCAN": 0.11}}, {"form": "C", "Pt": {"height_A": 1.03, "neighbours_A": {"O": [2.01, 2.02, 2.22]}, "next_atom_beyond_those_A": 2.48, "Voronoi_volume_A3": 13.3, "from_the_nearest_Ir_site_A": 2.31, "Bader_charge_e": 0.57}, "host_atoms_well_off_their_sites": 3, "over_the_lowest_form_eV": {"r²SCAN": 1.07}}, {"form": "D", "Pt": {"height_A": 1.27, "neighbours_A": {"O": [2.0, 2.04, 2.11, 2.15]}, "next_atom_beyond_those_A": 2.44, "Voronoi_volume_A3": 11.2, "from_the_nearest_Ir_site_A": 2.26, "Bader_charge_e": 0.96}, "host_atoms_well_off_their_sites": 1, "over_the_lowest_form_eV": {"r²SCAN": 1.69}}], "main_hops": [{"hop": 1, "between_forms": ["C", "D"], "atoms_that_move_A": [["Pt", 1.43], ["O", 0.88]], "Pt_at_the_top": {"height_A": 1.14, "neighbours_A": {"O": [2.09, 2.2, 2.22, 2.5], "Ir": [2.37]}, "next_atom_beyond_those_A": 2.75, "Voronoi_volume_A3": 13.0, "Bader_charge_e": 0.53}, "top_over_its_two_ends_eV": {"r²SCAN": [1.2, 0.59]}, "top_over_the_lowest_form_eV": {"r²SCAN": 2.28}}], "lowest_route_along_[-101]": {"highest_hop": 1, "migration_barrier_eV": {"r²SCAN": 2.28, "PBEsol": 1.95, "RPBE": 2.17}}, "lowest_route_along_[1-21]": {"highest_hop": 1, "migration_barrier_eV": {"r²SCAN": 2.28, "PBEsol": 1.95, "RPBE": 2.17}}}], "result": {"in the perfect crystal": {"carried_in_r²SCAN_by": "Pt in place of Ir, with one Ir vacancy", "activation_energy_eV": {"r²SCAN": 4.16, "PBEsol": 4.53, "RPBE": 3.91}}, "along [-101]": {"carried_in_r²SCAN_by": "Pt as an interstitial, or on a site beside an interstitial Ir atom", "activation_energy_eV": {"r²SCAN": 2.96, "PBEsol": 2.97, "RPBE": 2.71}}, "along [1-21]": {"carried_in_r²SCAN_by": "Pt as an interstitial, or on a site beside an interstitial Ir atom", "activation_energy_eV": {"r²SCAN": 2.96, "PBEsol": 2.97, "RPBE": 2.71}}, "segregation_energy_eV_negative_if_bound": {"r²SCAN": -0.64, "PBEsol": -0.62, "RPBE": -0.61}, "easiest_top_over_the_lowest_state_in_the_perfect_crystal_eV": {"r²SCAN": 2.32, "PBEsol": 2.35, "RPBE": 2.1}, "easiest_direction_less_the_perfect_crystal_eV": {"r²SCAN": -1.2, "PBEsol": -1.56, "RPBE": -1.2}, "agreement": "The methods agree on the sign. In r²SCAN, PBEsol and RPBE the activation energy is lower along the interface. They span 0.36 eV, or 23% of the largest.", "with_the_segregation_energy_counted": {"about": "That difference plus the segregation energy is the change in the activation energy of the flux of Pt, while it's dilute and in equilibrium with the perfect crystal. A strongly bound one soon fills its sites, and then gains less.", "easiest_direction_less_the_perfect_crystal_eV": {"r²SCAN": -1.83, "PBEsol": -2.18, "RPBE": -1.81}, "agreement": "The methods agree on the sign. In r²SCAN, PBEsol and RPBE that flux has a lower activation energy along the interface. They span 0.37 eV, or 17% of the largest."}, "log10_rates": {"about": "The common logarithm of (kT/h) exp(−E/kT), per second, with that activation energy as E. The prefactor is assumed, and entropies and correlation are left out, so it may be off by a few powers of ten.", "at_100_C": {"easiest direction": {"r²SCAN": -27.1, "PBEsol": -27.2, "RPBE": -23.7, "spread": 3.5}, "perfect crystal": {"r²SCAN": -43.3, "PBEsol": -48.3, "RPBE": -39.9, "spread": 8.4}}, "at_400_C": {"easiest direction": {"r²SCAN": -9.0, "PBEsol": -9.1, "RPBE": -7.1, "spread": 2.0}, "perfect crystal": {"r²SCAN": -18.0, "PBEsol": -20.8, "RPBE": -16.1, "spread": 4.7}}}}, "structures": {"of": "Pt as an interstitial, or on a site beside an interstitial Ir atom, at the interface, relaxed in r²SCAN", "cell_A": [[9.5154, 2.3545, 0.0], [-6.7967, 7.0634, 0.0], [0.8996, 0.0481, 23.8872]], "interface_at_z_A": 11.94, "symbols": "Si Si Si Si O O O O O O O O Ir Ir Ir Ir Ir Ir Ir Ir Ir Ir Ir Ir Ir O O O O O O O O Si Si Si Si O O O O O O O O Si Si Si Si O O O O O O O O Si Si Si Si O O O O O O O O Si Si Si Si O O O O O O O O Ir Ir Ir Ir Ir Ir Ir Ir Ir Ir Ir Ir Ir Ir Ir Ir Ir Ir Ir Ir Ir Ir Ir Ir Ir Ir Ir Ir Ir Ir Ir Ir Ir Ir Ir Ir Ir Ir Ir Ir Ir Ir Ir Ir Ir Ir Ir Ir Ir Ir Ir Ir Ir Ir Ir Ir Ir Ir Ir Ir Ir Ir Ir Ir Ir Pt", "lowest_form_A": [[6.92, 3.02, 21.11], [3.66, 5.94, 20.97], [1.98, 1.24, 21.06], [-1.11, 5.53, 21.12], [6.95, 1.86, 22.28], [3.87, 4.54, 21.79], [-5.1, 6.9, 21.82], [-1.07, 4.18, 21.99], [-1.36, 6.79, 22.16], [1.69, 2.42, 22.22], [2.85, 6.95, 21.95], [6.92, 4.42, 21.89], [-5.23, 6.78, 23.82], [-0.68, 2.0, 0.01], [-2.09, 4.31, 0.05], [-2.53, 6.75, 23.87], [1.99, 2.03, 0.01], [0.62, 4.4, 0.06], [-0.79, 6.67, 0.04], [4.71, 2.02, 0.02], [4.2, 4.46, 23.78], [2.86, 6.81, 23.87], [7.37, 2.01, 0.01], [6.94, 4.45, 23.86], [4.71, 6.74, 0.04], [-2.12, 7.49, 13.04], [2.01, 5.16, 12.92], [0.35, 0.14, 12.6], [6.74, 5.47, 13.2], [0.71, 7.5, 13.02], [3.66, 2.87, 13.1], [5.32, 7.74, 12.86], [-0.03, 2.75, 12.94], [1.15, 6.18, 13.83], [4.48, 1.7, 13.97], [5.91, 6.72, 13.94], [0.07, 1.34, 13.72], [5.81, 2.57, 14.47], [2.11, 6.6, 15.07], [1.41, 1.47, 14.58], [-2.68, 5.16, 14.98], [-0.12, 5.36, 14.44], [3.83, 1.35, 15.39], [4.7, 5.98, 14.78], [8.37, 3.2, 14.67], [7.02, 2.92, 15.52], [3.41, 5.98, 15.79], [2.29, 1.18, 15.86], [-1.2, 5.21, 15.61], [7.05, 1.67, 16.51], [3.15, 4.46, 16.29], [-4.76, 6.74, 16.33], [-1.04, 3.83, 16.43], [-1.12, 6.45, 16.61], [1.93, 2.23, 17.02], [3.66, 6.9, 17.09], [6.68, 4.25, 16.37], [-0.47, 7.64, 17.46], [2.5, 3.65, 17.54], [4.03, 8.38, 17.57], [7.49, 5.28, 17.34], [-1.68, 8.24, 18.34], [1.27, 4.49, 18.18], [2.76, 9.24, 18.03], [6.4, 6.15, 18.16], [0.74, 7.08, 18.36], [3.63, 3.34, 18.64], [-4.45, 5.96, 18.8], [-1.11, 2.15, 18.39], [1.27, 5.79, 19.16], [4.43, 2.18, 19.42], [-3.53, 4.78, 19.39], [9.18, 3.31, 19.12], [5.62, 2.89, 20.2], [2.8, 5.94, 19.61], [0.98, 1.54, 19.84], [-2.21, 5.49, 19.96], [0.35, 5.64, 20.46], [3.47, 1.4, 20.46], [5.17, 6.4, 20.56], [8.22, 2.68, 20.23], [-4.83, 5.98, 2.13], [0.61, 1.24, 2.19], [-0.75, 3.6, 2.2], [-2.13, 5.94, 2.2], [3.32, 1.26, 2.13], [1.98, 3.61, 2.18], [0.6, 5.98, 2.12], [-0.76, 8.32, 2.22], [4.67, 3.62, 2.11], [3.31, 5.96, 2.15], [1.97, 8.33, 2.11], [7.41, 3.62, 2.12], [6.02, 5.95, 2.17], [-3.5, 5.19, 4.38], [-4.87, 7.52, 4.36], [0.59, 2.82, 4.4], [-0.78, 5.17, 4.38], [-2.14, 7.53, 4.39], [3.3, 2.81, 4.36], [1.94, 5.18, 4.37], [0.58, 7.53, 4.37], [6.01, 2.82, 4.38], [4.65, 5.17, 4.38], [3.29, 7.52, 4.38], [8.73, 2.82, 4.36], [-2.14, 2.82, 4.36], [-2.16, 4.39, 6.59], [-3.51, 6.75, 6.61], [1.92, 2.04, 6.61], [0.56, 4.4, 6.6], [-0.8, 6.76, 6.58], [4.64, 2.05, 6.6], [3.28, 4.4, 6.59], [1.9, 6.76, 6.58], [7.34, 2.06, 6.61], [5.98, 4.4, 6.58], [4.64, 6.75, 6.6], [-6.24, 6.75, 6.58], [-0.8, 2.05, 6.62], [-0.84, 3.62, 8.82], [-2.19, 5.99, 8.82], [3.24, 1.25, 8.87], [1.89, 3.6, 8.86], [0.53, 5.98, 8.81], [-0.83, 8.32, 8.86], [4.6, 3.6, 8.77], [3.21, 5.97, 8.79], [1.87, 8.32, 8.79], [7.34, 3.63, 8.83], [5.97, 6.0, 8.79], [-4.91, 5.98, 8.76], [0.54, 1.28, 8.78], [0.46, 2.86, 11.01], [-0.86, 5.19, 10.94], [-2.17, 7.54, 11.04], [3.25, 2.81, 11.02], [1.89, 5.18, 10.98], [0.54, 7.55, 11.03], [5.97, 2.88, 10.96], [4.58, 5.2, 10.88], [3.24, 7.52, 10.89], [8.67, 2.83, 10.93], [-2.23, 2.91, 11.01], [-3.6, 5.23, 10.96], [1.82, 0.51, 10.96], [5.19, 4.19, 13.08]], "top_of_the_easiest_route_A": [[6.92, 3.02, 21.11], [3.66, 5.94, 20.97], [1.98, 1.24, 21.06], [-1.11, 5.53, 21.12], [6.95, 1.86, 22.28], [3.87, 4.54, 21.79], [-5.1, 6.9, 21.82], [-1.07, 4.18, 21.99], [-1.36, 6.79, 22.16], [1.69, 2.42, 22.22], [2.85, 6.95, 21.95], [6.92, 4.42, 21.89], [-5.23, 6.78, 23.82], [-0.68, 2.0, 0.01], [-2.09, 4.31, 0.05], [-2.53, 6.75, 23.87], [1.99, 2.03, 0.01], [0.62, 4.4, 0.06], [-0.79, 6.67, 0.04], [4.71, 2.02, 0.02], [4.2, 4.46, 23.78], [2.86, 6.81, 23.87], [7.37, 2.01, 0.01], [6.94, 4.45, 23.86], [4.71, 6.74, 0.04], [-1.95, 7.66, 13.1], [1.81, 4.98, 13.0], [-0.62, 0.3, 12.9], [5.68, 6.18, 12.63], [0.71, 7.37, 13.0], [3.06, 2.51, 12.99], [4.05, 8.11, 13.14], [-1.36, 2.79, 13.1], [0.9, 6.01, 13.86], [4.24, 1.82, 13.95], [5.09, 7.06, 13.88], [-0.77, 1.54, 13.93], [5.35, 2.9, 14.44], [1.69, 6.36, 15.23], [0.71, 1.79, 14.75], [-3.15, 5.33, 14.65], [-0.51, 5.32, 14.31], [3.39, 1.44, 15.3], [4.31, 6.02, 14.82], [7.88, 3.29, 15.13], [6.42, 2.91, 15.66], [3.1, 5.92, 15.88], [1.86, 1.28, 15.83], [-1.71, 5.13, 15.38], [6.47, 1.45, 16.31], [2.99, 4.4, 16.41], [-5.15, 6.79, 16.18], [-1.68, 3.66, 16.08], [-1.52, 6.2, 16.59], [1.71, 2.19, 17.13], [3.42, 6.9, 17.11], [6.17, 4.04, 16.8], [-0.76, 7.39, 17.38], [2.38, 3.56, 17.66], [3.87, 8.38, 17.52], [7.21, 5.18, 17.33], [-1.82, 8.03, 18.42], [1.18, 4.38, 18.35], [2.64, 9.23, 18.1], [6.32, 6.14, 18.25], [0.57, 6.9, 18.16], [3.58, 3.21, 18.67], [-4.47, 6.0, 18.64], [-1.12, 2.2, 18.24], [1.22, 5.79, 19.15], [4.42, 2.08, 19.44], [-3.58, 4.86, 19.38], [9.16, 3.41, 19.08], [5.65, 2.82, 20.16], [2.76, 5.96, 19.61], [0.99, 1.57, 19.82], [-2.24, 5.52, 19.98], [0.33, 5.75, 20.48], [3.49, 1.36, 20.55], [5.12, 6.51, 20.57], [8.24, 2.8, 20.24], [-4.79, 5.96, 2.13], [0.66, 1.22, 2.19], [-0.71, 3.58, 2.2], [-2.08, 5.92, 2.21], [3.36, 1.24, 2.13], [2.03, 3.6, 2.18], [0.65, 5.96, 2.13], [-0.71, 8.29, 2.22], [4.71, 3.6, 2.12], [3.35, 5.94, 2.14], [2.01, 8.31, 2.11], [7.45, 3.6, 2.11], [6.08, 5.93, 2.17], [-3.41, 5.14, 4.38], [-4.77, 7.48, 4.37], [0.68, 2.78, 4.39], [-0.68, 5.13, 4.38], [-2.03, 7.49, 4.41], [3.4, 2.78, 4.37], [2.04, 5.14, 4.38], [0.68, 7.49, 4.38], [6.12, 2.78, 4.38], [4.75, 5.12, 4.38], [3.4, 7.47, 4.39], [8.84, 2.78, 4.37], [-2.05, 2.78, 4.36], [-2.01, 4.33, 6.61], [-3.37, 6.69, 6.62], [2.07, 1.99, 6.6], [0.7, 4.34, 6.61], [-0.65, 6.71, 6.6], [4.79, 1.99, 6.58], [3.42, 4.34, 6.63], [2.06, 6.69, 6.62], [7.5, 1.99, 6.61], [6.14, 4.34, 6.59], [4.78, 6.68, 6.58], [-6.09, 6.69, 6.59], [-0.66, 1.99, 6.6], [-0.63, 3.54, 8.8], [-1.99, 5.92, 8.85], [3.5, 1.23, 8.78], [2.09, 3.57, 8.83], [0.73, 5.92, 8.83], [-0.63, 8.24, 8.86], [4.8, 3.56, 8.85], [3.44, 5.9, 8.9], [2.08, 8.23, 8.85], [7.53, 3.54, 8.82], [6.18, 5.88, 8.79], [-4.71, 5.85, 8.77], [0.71, 1.17, 8.77], [0.76, 2.72, 10.93], [-0.63, 5.09, 10.95], [-1.96, 7.48, 11.08], [3.48, 2.79, 10.99], [2.08, 5.1, 11.05], [0.72, 7.45, 11.04], [6.17, 2.78, 10.96], [4.88, 5.12, 11.03], [3.51, 7.52, 11.04], [8.88, 2.74, 10.95], [-1.88, 2.72, 11.06], [-3.3, 5.05, 10.96], [2.17, 0.38, 10.77], [1.82, 0.83, 13.08]]}, "notes_on_the_results": {"doubts": ["For Pt as an interstitial, or on a site beside an interstitial Ir atom, at the interface: the host can rebuild around it into a structure that is 0.20 eV lower in r²SCAN, at the relaxations' settings. That was set aside, so its forms here are only metastable, and a route through rebuilt ones might have a lower top."]}, "run_times": ["search for forms and paths on the learned potential PET-MAD, 62 runs (107 to 147 atoms): 2 to 4,613 s each on 8 vCPUs (AMD EPYC, AMD EPYC 9755, Intel Xeon).", "search for forms and paths on the learned potential PET-MAD, 5 runs (145 to 147 atoms): 59 to 8,401 s each on 16 vCPUs (AMD EPYC, AMD EPYC 9755, Intel Xeon 6975P-C).", "force constants on the learned potential PET-MAD, from which DFT's optimiser starts, 53 runs (145 to 147 atoms): 42 to 280 s each on 8 vCPUs (AMD EPYC, AMD EPYC 9755, Intel Xeon).", "r²SCAN relaxations of forms, paths and saddles in the DFT code, 72 runs (145 to 147 atoms): 12 to 814 s each on one H100.", "r²SCAN single point, with a search for lower electronic states, in the DFT code, 22 runs (107 to 147 atoms): 43 to 65 s each on one H100.", "PBEsol stresses of the perfect crystal, for its lattice, in the DFT code (1 atoms): 5 s on 16 vCPUs (AMD EPYC).", "PBEsol single point, with a search for lower electronic states, in the DFT code, 10 runs (107 to 147 atoms): 24 to 29 s each on one H100.", "RPBE stresses of the perfect crystal, for its lattice, in the DFT code (1 atoms): 5 s on 16 vCPUs (AMD EPYC).", "RPBE single point, with a search for lower electronic states, in the DFT code, 10 runs (107 to 147 atoms): 25 to 43 s each on one H100.", "r²SCAN single point, with a search for lower electronic states, in the DFT code, 2 runs (108 to 146 atoms): 48 to 49 s each on one H200.", "PBEsol single point, with a search for lower electronic states, in the DFT code, 2 runs (108 to 146 atoms): 22 s each on one H200.", "RPBE single point, with a search for lower electronic states, in the DFT code, 2 runs (108 to 146 atoms): 22 to 29 s each on one H200.", "r²SCAN relaxations of forms, paths and saddles in the DFT code, 5 runs (107 to 108 atoms): 414 to 1,116 s each on 8 vCPUs (AMD EPYC 9755)."]}